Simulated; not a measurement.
{"title": "Infrared bands before and after a step. First ligand exchange, on hydroxylated monoclinic HfO₂(-111), with 2.3 terminal OH and 2.3 bridging OH per nm²: TiCl₄ binds at O–H and loses Cl as HCl", "sort": "first ligand exchange", "process": "Steps of this sort occur in a precursor's half-cycle of atomic layer deposition. These molecules and this surface are one of many combinations that were calculated for comparison, and need not be a working process.", "equation": "O–H* + TiCl₄ → O–TiCl₃* + HCl", "notation": "A star marks what is bound to the surface.", "surface": "hydroxylated monoclinic HfO₂(-111), with 2.3 terminal OH and 2.3 bridging OH per nm²", "molecules": ["TiCl₄, titanium tetrachloride", "HCl, hydrogen chloride"], "series": [{"series": "on several surfaces: TiCl₄ binds at X–H and loses Cl as HCl", "what_changes": "the surface", "here": "hydroxylated monoclinic HfO₂(-111), with 2.3 terminal OH and 2.3 bridging OH per nm²"}, {"series": "on hydroxylated monoclinic HfO₂(-111), with 2.3 terminal OH and 2.3 bridging OH per nm²: MCl₄ binds at O–H and loses Cl as HCl", "what_changes": "the central atom M", "here": "Ti"}, {"series": "on hydroxylated monoclinic HfO₂(-111), with 2.3 terminal OH and 2.3 bridging OH per nm²: TiL₄ binds at O–H and loses L as HL", "what_changes": "the ligand L", "here": "Cl"}, {"series": "on hydroxylated monoclinic HfO₂(-111), with 2.3 terminal OH and 2.3 bridging OH per nm²: TiCl₄ loses one Cl after another, the first as it arrives from the gas", "what_changes": "the number of ligands already lost", "here": 0}], "method": {"structures": "The slab was cut from the bulk crystal, with 3 trilayers, of which the lowest is held. Water was split on it, at places that were sought with the learned potential PET-MAD and ranked in r²SCAN+rVV10. Its back has the same ending, which is held too. The cell has r²SCAN+rVV10's own lattice constants. A terminal OH can lean over to bridge two Hf at almost no change of energy, so an adsorbate can move it. On the like face of ZrO₂ every OH is bridging. A learned potential (or in a few steps a rule) proposed the step's product, and r²SCAN+rVV10 in our DFT code relaxed it and the surface before the step. Lower forms may exist. The periodic cell is 11.87 by 12.09 Å at 114°, with about 10 Å of vacuum along z. For this record each method relaxed all but the 45 held atoms again, in that same cell, by our quasi-Newton optimiser on VASP's forces, to 0.015 eV/Å unless a doubt says otherwise.", "dft": "Plane-wave PAW DFT in VASP 6.6.1, with a cutoff of 520 eV, the Γ point alone, Gaussian smearing of 0.01 eV, a dipole correction, and no spin unless a note says so. A value is r²SCAN+rVV10's unless it names another method.", "vibrations": "Each method's force constants are from central differences of its forces, at ±0.03 Å, or ±0.015 Å for an H on C, N, O, F or another H. Only the atoms whose positions are listed move: the added and the reacting groups, some other groups whose bond to H the step stretches, shortens or turns, and some of the atoms that hold them. The others are held in place, and atoms that a translation of the slab relates share their constants.", "bands": "A band gathers nearby modes with one assignment, and gives their summed intensity and their mean wavenumber, weighted by the intensities of r²SCAN+rVV10's modes. Another method's modes, and those with every moving H replaced by D, are matched by overlap, and left out where that is poor. Modes under 300 cm⁻¹ aren't given, nor the slab's own, nor most that are dark because like groups move out of phase. A band's coupling is the kinetic energy that the held neighbours would have as free masses, as a share of its own. It's stated from 4%, where the band is less sure, and the band is left out from 8%, or from 30% for a ligand's own motion. Some that are given still lie among the slab's own phonons, and would mix with them.", "assignments": "Our code makes the assignments, by each bond's share of the potential energy and the bends' kinetic energies. Shares are rough for bends, and for bonds in a ring or a bridge, so a name with a share under half is unsure too. “On” lists a group's bonded neighbours, and a dash says nothing of a bond's order. Symmetric and antisymmetric compare a bridge's bonds to like atoms, and otherwise the like bonds of the atom that is named first. A group is called hydrogen-bonded if its H points towards a C, N, O or F within 2.2 Å, and weakly so within 2.6 Å. Those limits are 2.3 and 2.9 Å for a heavier chalcogen or halogen, and 1.8 and 2.05 Å for a hydride. A force constant is the Cartesian one between the bond's two atoms, along the bond, and not a valence one.", "intensities": "An intensity is the usual double-harmonic one, per mole of cells, for only the named directions of the field. The normal one is from the slope of the whole cell's dipole, so it includes the slab's screening, and is that for a field in the vacuum. That slope is found from the forces in fields of ±0.1 V/Å in PBEsol, and otherwise from the displacements. The in-plane one sums both directions, from PBEsol's Born charges by perturbation theory, with no dipole correction. These are rough on so few k-points, and what their sum misses zero by is taken off the slab's own heavy atoms. ", "anharmonicity": "“With anharmonicity” is an estimate for stretches of H, which takes each bond as a Morse oscillator whose exponent is from DFT's forces at ±0.06 Å, with one exponent for all of a carbon's H. It's rough for hydrogen-bonded groups."}, "known_errors": ["Against 27 measured bands of groups on oxides and nitrides, mostly as powders or films, r²SCAN+rVV10's wavenumbers (with anharmonicity for stretches of H, and otherwise harmonic) are a median 1.5% off, or 27 cm⁻¹, with 11 too high. 25 are within 6%, and the worst is 9% off. Of 24 differences of 20 cm⁻¹ or more between like bands, 19 have the right sign, and their median error is 60%. 2 more measured bands couldn't be matched with a calculated one. 1 hadn't finished, and couldn't turn the verdict. That missed our marks, which were a median of 2.5%, nine in ten within 6%, four signs in five, and differences to 50%.", "Intensities weren't checked on surfaces. In 21 measured bands of 8 small gases, r²SCAN+rVV10's are a median 18% off, and lie between 0.7 and 1.6 times the measured ones, which are themselves unsure by 10 to 20%.", "The former's intensities of over 10 km/mol changed by a median of under 1% (at most 87%).", "The former's intensities of over 10 km/mol changed by a median 3% (at most 25%).", "Wavenumbers are unscaled, and are for this one structure at rest, with its periodic images moving in phase. Overtones, Fermi resonances, line widths, temperature, other conformers and sites, and coupling to groups that are held are all left out."], "before_the_step": {"moving_atoms": "HfH₄O₅", "modes_given": "13 of 30", "bands": [{"assignment": "O–H stretch of OH on Hf", "at": "O121", "modes": 1, "harmonic_per_cm": {"r²SCAN+rVV10": 3809, "rev-vdW-DF2": 3684, "PBEsol": 3704}, "with_anharmonicity_per_cm": 3623, "harmonic_with_D_per_cm": 2772, "bond_Å": {"r²SCAN+rVV10": 0.961, "rev-vdW-DF2": 0.972, "PBEsol": 0.972}, "force_constant_eV_per_Å2": 49.7}, {"assignment": "O–H stretch of hydrogen-bonded OH on two Hf", "at": "O115 O116 O117", "modes": 3, "harmonic_per_cm": {"r²SCAN+rVV10": 3109, "rev-vdW-DF2": 2946, "PBEsol": 2681}, "range_per_cm": [3109, 3114], "with_anharmonicity_per_cm": 2809, "harmonic_with_D_per_cm": 2268, "bond_Å": {"r²SCAN+rVV10": 0.997, "rev-vdW-DF2": 1.012, "PBEsol": 1.03}, "force_constant_eV_per_Å2": 34.0, "hydrogen_bond": "1.73 Å from H to O"}, {"assignment": "bend of OH on two Hf", "at": "O115 O116 O117", "modes": 3, "harmonic_per_cm": {"r²SCAN+rVV10": 1082, "rev-vdW-DF2": 1073, "PBEsol": 1136}, "range_per_cm": [1080, 1089], "harmonic_with_D_per_cm": 784}, {"assignment": "bend of OH on two Hf", "at": "O115 O116 O117", "modes": 3, "harmonic_per_cm": {"r²SCAN+rVV10": 933, "rev-vdW-DF2": 936, "PBEsol": 1012}, "range_per_cm": [923, 944], "harmonic_with_D_per_cm": 677}, {"assignment": "bend of OH on Hf", "at": "O121", "share_percent": 79, "modes": 1, "harmonic_per_cm": {"r²SCAN+rVV10": 693, "rev-vdW-DF2": 682, "PBEsol": 689}}, {"assignment": "torsion of OH on Hf", "at": "O121", "share_percent": 63, "mixed_with": "motion of the slab's own bonds (24%)", "coupling_percent": 5, "modes": 1, "harmonic_per_cm": {"r²SCAN+rVV10": 552, "rev-vdW-DF2": 544, "PBEsol": 553}}, {"assignment": "Hf–O stretch of OH on Hf", "at": "O121", "coupling_percent": 5, "modes": 1, "harmonic_per_cm": {"r²SCAN+rVV10": 540, "rev-vdW-DF2": 517, "PBEsol": 513}, "bond_Å": {"r²SCAN+rVV10": 2.037, "rev-vdW-DF2": 2.05, "PBEsol": 2.049}, "force_constant_eV_per_Å2": 12.6}], "strongest_left_out_for_their_coupling": ["antisymmetric Hf–O stretch of OH on two Hf", "symmetric Hf–O stretch of OH on two Hf", "Hf–O stretch of OH on two Hf"]}, "after_the_step": {"moving_atoms": "Hf₃TiH₃O₅Cl₃", "modes_given": "13 of 45", "bands": [{"assignment": "O–H stretch of hydrogen-bonded OH on two Hf", "at": "O115", "modes": 1, "harmonic_per_cm": {"r²SCAN+rVV10": 3588, "rev-vdW-DF2": 3429, "PBEsol": 3346}, "with_anharmonicity_per_cm": 3375, "harmonic_with_D_per_cm": 2612, "bond_Å": {"r²SCAN+rVV10": 0.973, "rev-vdW-DF2": 0.986, "PBEsol": 0.991}, "force_constant_eV_per_Å2": 44.1, "hydrogen_bond": "2.00 Å from H to O"}, {"assignment": "O–H stretch of hydrogen-bonded OH on two Hf", "at": "O116", "modes": 1, "harmonic_per_cm": {"r²SCAN+rVV10": 3253, "rev-vdW-DF2": 3062, "PBEsol": 2791}, "with_anharmonicity_per_cm": 2982, "harmonic_with_D_per_cm": 2371, "bond_Å": {"r²SCAN+rVV10": 0.99, "rev-vdW-DF2": 1.005, "PBEsol": 1.023}, "force_constant_eV_per_Å2": 36.7, "hydrogen_bond": "1.79 Å from H to O"}, {"assignment": "O–H stretch of hydrogen-bonded OH on two Hf", "at": "O117", "modes": 1, "harmonic_per_cm": {"r²SCAN+rVV10": 3071, "rev-vdW-DF2": 2895, "PBEsol": 2610}, "with_anharmonicity_per_cm": 2762, "harmonic_with_D_per_cm": 2240, "bond_Å": {"r²SCAN+rVV10": 0.999, "rev-vdW-DF2": 1.015, "PBEsol": 1.034}, "force_constant_eV_per_Å2": 33.1, "hydrogen_bond": "1.71 Å from H to O"}, {"assignment": "bend of OH on two Hf", "at": "O117", "modes": 1, "harmonic_per_cm": {"r²SCAN+rVV10": 1084, "rev-vdW-DF2": 1078, "PBEsol": 1139}, "harmonic_with_D_per_cm": 786, "normal_intensity_km_per_mol": {"r²SCAN+rVV10": 1.2, "rev-vdW-DF2": 0.8, "PBEsol": 0.5}}, {"assignment": "bend of OH on two Hf", "at": "O116", "modes": 1, "harmonic_per_cm": {"r²SCAN+rVV10": 1040, "rev-vdW-DF2": 1036, "PBEsol": 1103}, "harmonic_with_D_per_cm": 759}, {"assignment": "bend of OH on two Hf", "at": "O115 O117", "modes": 2, "harmonic_per_cm": {"r²SCAN+rVV10": 923, "rev-vdW-DF2": 927, "PBEsol": 988}, "range_per_cm": [919, 926], "harmonic_with_D_per_cm": 671}, {"assignment": "Ti–O stretch of O on Hf and Ti", "at": "O121", "share_percent": 60, "mixed_with": "bend of OH on two Hf (20%)", "modes": 1, "harmonic_per_cm": {"r²SCAN+rVV10": 826}, "harmonic_with_D_per_cm": 820, "bond_Å": {"r²SCAN+rVV10": 1.731, "rev-vdW-DF2": 1.742, "PBEsol": 1.737}, "force_constant_eV_per_Å2": 25.6}, {"assignment": "bend of OH on two Hf", "at": "O116", "share_percent": 48, "mixed_with": "Ti–O stretch of O on Hf and Ti (36%)", "modes": 1, "harmonic_per_cm": {"r²SCAN+rVV10": 815}, "harmonic_with_D_per_cm": 598}, {"assignment": "bend of OH on two Hf", "at": "O115", "modes": 1, "harmonic_per_cm": {"r²SCAN+rVV10": 629, "rev-vdW-DF2": 642, "PBEsol": 690}, "harmonic_with_D_per_cm": 469}, {"assignment": "antisymmetric Hf–O stretch of O on three Hf and Ti", "at": "O109", "share_percent": 34, "mixed_with": "Hf–O stretch of O on Hf and Ti (30%); Ti–O stretch of O on three Hf and Ti (29%)", "coupling_percent": 5, "modes": 1, "harmonic_per_cm": {"r²SCAN+rVV10": 532, "rev-vdW-DF2": 515, "PBEsol": 519}, "harmonic_with_D_per_cm": 535, "normal_intensity_km_per_mol": {"r²SCAN+rVV10": 0.1, "rev-vdW-DF2": 0.2, "PBEsol": 7.1}, "bond_Å": {"r²SCAN+rVV10": 2.264, "rev-vdW-DF2": 2.256, "PBEsol": 2.264}}, {"assignment": "Ti–Cl stretch of Cl on Ti", "at": "Cl131", "share_percent": 45, "mixed_with": "antisymmetric Hf–O stretch of O on three Hf and Ti (22%); antisymmetric Hf–O stretch of OH on two Hf (19%)", "coupling_percent": 7, "modes": 1, "harmonic_per_cm": {"r²SCAN+rVV10": 435, "rev-vdW-DF2": 425, "PBEsol": 428}, "harmonic_with_D_per_cm": 433, "bond_Å": {"r²SCAN+rVV10": 2.24, "rev-vdW-DF2": 2.241, "PBEsol": 2.231}, "force_constant_eV_per_Å2": 10.7}, {"assignment": "antisymmetric Ti–Cl stretch of Cl on Hf and Ti", "at": "Cl128 Cl130", "share_percent": 62, "mixed_with": "antisymmetric Hf–O stretch of OH on two Hf (20%)", "coupling_percent": 8, "modes": 1, "harmonic_per_cm": {"r²SCAN+rVV10": 402, "rev-vdW-DF2": 394, "PBEsol": 398}, "harmonic_with_D_per_cm": 402, "normal_intensity_km_per_mol": {"r²SCAN+rVV10": 0.3, "rev-vdW-DF2": 0.1, "PBEsol": 0.1}, "bond_Å": {"r²SCAN+rVV10": 2.332, "rev-vdW-DF2": 2.333, "PBEsol": 2.322}, "force_constant_eV_per_Å2": 7.7}], "strongest_left_out_for_their_coupling": ["symmetric Hf–O stretch of OH on two Hf", "antisymmetric Hf–O stretch of OH on two Hf", "Hf–O stretch of O on three Hf and Ti", "Hf–O stretch of OH on two Hf"]}, "difference_spectrum": {"about": "r²SCAN+rVV10's harmonic spectrum of the moving groups alone, after the step less before, for a field along the normal, with Gaussian lines 20 cm⁻¹ wide at half height. These are its largest peaks above 1150 cm⁻¹ that come from the bands given, each as the km/mol of one line of the same height. A band that only shifts makes a loss beside a gain, though one of the two can be too low or too weak to be listed. Gases aren't included. Nor are any groups that were held, whose intensities can change by as much or more, as an adsorbate screens or turns them.", "peaks": [{"per_cm": 3809, "mostly": "O–H stretch of OH on Hf"}, {"per_cm": 3588, "mostly": "O–H stretch of hydrogen-bonded OH on two Hf"}, {"per_cm": 3253, "mostly": "O–H stretch of hydrogen-bonded OH on two Hf"}, {"per_cm": 3109, "mostly": "O–H stretch of hydrogen-bonded OH on two Hf"}, {"per_cm": 3071, "mostly": "O–H stretch of hydrogen-bonded OH on two Hf"}], "held_groups": "By PBEsol's forces in fields of ±0.1 V/Å, and with each bond as a local mode, the held bonds' stretches' summed normal intensity goes from 20 to 21 km/mol for 2 O–H."}, "run_times": ["r²SCAN+rVV10 relaxation in VASP, after a rough warm-up in PBEsol, 3 runs (126 to 129 atoms): 1,582 to 7,788 s each on 32 vCPUs (AMD EPYC).", "r²SCAN+rVV10 force constants and dipole derivatives by finite differences in VASP, after a rough warm-up in PBEsol, 8 runs (126 to 129 atoms): 2,249 to 33,338 s each on 32 vCPUs (AMD EPYC, Intel Xeon).", "rev-vdW-DF2 relaxation in VASP, after a rough warm-up in PBEsol, 3 runs (126 to 129 atoms): 1,130 to 11,230 s each on 16 vCPUs (AMD EPYC).", "rev-vdW-DF2 force constants and dipole derivatives by finite differences in VASP, after a rough warm-up in PBEsol, 6 runs (126 to 129 atoms): 1,731 to 18,582 s each on 16 vCPUs (AMD EPYC, Intel Xeon).", "PBEsol relaxation in VASP, after a rough warm-up in PBEsol, 3 runs (126 to 129 atoms): 1,282 to 9,622 s each on 16 vCPUs (AMD EPYC).", "PBEsol force constants and dipole derivatives by finite differences in VASP, after a rough warm-up in PBEsol, 6 runs (126 to 129 atoms): 1,556 to 13,924 s each on 16 vCPUs (AMD EPYC).", "PBEsol Born charges by perturbation theory in VASP, after a rough warm-up in PBEsol, 2 runs (126 to 129 atoms): 9,593 to 11,445 s each on 16 vCPUs (AMD EPYC).", "PBEsol forces in two fields along the normal in VASP, after a rough warm-up in PBEsol, 2 runs (126 to 129 atoms): 695 to 1,159 s each on 16 vCPUs (AMD EPYC)."]}